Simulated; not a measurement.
{"formula": "Na(C2H5O2N)(NO3)", "space_group": "Cc", "property": "infrared spectrum", "method": {"name": "r²SCAN, from the harmonic vibrations at Γ and the Born charges", "program": "dft", "known_error": "In our tests of r²SCAN on 200 measured infrared and Raman lines of 41 crystals, half of the frequencies were within 1.6% and nine in ten within 7%, soft ones worst, but no intensity was compared with a measurement."}, "notes": ["By symmetry, the optical modes are 43A′ + 44A″, seen in both Raman and infrared spectra.", "Only a few kinds of bond are examined in naming a mode's motion, so it may also stretch others.", "The lines are at their harmonic, transverse frequencies. Stability away from Γ wasn't calculated. Intensities are areas, averaged over directions and for a mole of the formula as it's written. A relative one has the largest as 100. Brackets give the direction of the field that is absorbed. Only the main shares of the kinetic energy are given.", "Harmonic stretches of bonds to H lie several per cent above the real ones.", "The remaining notes are on the crystal's structure and ground state.", "The gap in r²SCAN is typically 20 to 30% too narrow, by our tests."], "caution": "Some of these results are doubtful; see the notes after them.", "structure": {"cell": {"a": 14.257, "b": 5.23, "c": 9.041, "beta": 119.05}, "sites": [["Na", "4a", 0, 0.2454, 0], ["C", "4a", 0.2216, 0.3073, 0.7894], ["C", "4a", 0.2416, 0.4084, 0.2853], ["O", "4a", 0.0083, 0.0333, 0.277], ["O", "4a", 0.1835, 0.2959, 0.1479], ["O", "4a", 0.3158, 0.3088, 0.4169], ["O", "4a", 0.4831, 0.2378, 0.9551], ["O", "4a", 0.4901, 0.0542, 0.7456], ["N", "4a", 0.2855, 0.1978, 0.9607], ["N", "4a", 0.4938, 0.2529, 0.8253], ["H", "4a", 0.1369, 0.271, 0.7438], ["H", "4a", 0.2436, 0.2099, 0.7039], ["H", "4a", 0.2473, 0.2233, 0.0324], ["H", "4a", 0.2989, 0.0034, 0.9513], ["H", "4a", 0.3584, 0.2875, 1.0208]], "relaxed_in": "r²SCAN", "starting_structure": "a measured one from the Crystallography Open Database"}, "values": {"infrared_active_lines": 87, "strongest_line_cm-1": 2957, "its_intensity_km_per_mol": 1745, "total_intensity_km_per_mol": 8233, "highest_polar_longitudinal_frequency_cm-1": 3428, "lines": [{"frequency_cm-1": 19, "symmetry": "A″ (∥ b)", "relative_intensity": 0, "raman_active": true, "kinetic_energy": "O 89%", "motion": "turns NO₃ groups"}, {"frequency_cm-1": 51, "symmetry": "A′ (⊥ b)", "relative_intensity": 0, "raman_active": true, "kinetic_energy": "O 60%"}, {"frequency_cm-1": 58, "symmetry": "A″ (∥ b)", "relative_intensity": 0, "raman_active": true, "kinetic_energy": "O 75%, N 16%"}, {"frequency_cm-1": 65, "symmetry": "A″ (∥ b)", "relative_intensity": 0, "raman_active": true, "kinetic_energy": "O 71%"}, {"frequency_cm-1": 67, "symmetry": "A′ (⊥ b)", "relative_intensity": 1, "raman_active": true, "kinetic_energy": "O 51%, C 16%"}, {"frequency_cm-1": 70, "symmetry": "A″ (∥ b)", "relative_intensity": 0, "raman_active": true, "kinetic_energy": "O 65%, N 16%"}, {"frequency_cm-1": 71, "symmetry": "A′ (⊥ b)", "relative_intensity": 0, "raman_active": true, "kinetic_energy": "O 90%", "motion": "turns NO₃ groups"}, {"frequency_cm-1": 82, "symmetry": "A′ (⊥ b)", "relative_intensity": 0, "raman_active": true, "kinetic_energy": "O 52%, N 18%, C 17%"}, {"frequency_cm-1": 90, "symmetry": "A′ (⊥ b)", "relative_intensity": 0, "raman_active": true, "kinetic_energy": "O 68%"}, {"frequency_cm-1": 103, "symmetry": "A″ (∥ b)", "relative_intensity": 0, "raman_active": true, "kinetic_energy": "O 31%, C 21%, Na 20%"}, {"frequency_cm-1": 107, "symmetry": "A″ (∥ b)", "relative_intensity": 1, "raman_active": true, "kinetic_energy": "O 54%, C 20%"}, {"frequency_cm-1": 114, "symmetry": "A′ (⊥ b)", "relative_intensity": 0, "raman_active": true, "kinetic_energy": "O 45%, Na 21%, C 18%"}, {"frequency_cm-1": 115, "symmetry": "A″ (∥ b)", "relative_intensity": 0, "raman_active": true, "kinetic_energy": "O 78%"}, {"frequency_cm-1": 116, "symmetry": "A′ (⊥ b)", "relative_intensity": 0, "raman_active": true, "kinetic_energy": "O 56%, Na 24%"}, {"frequency_cm-1": 126, "symmetry": "A′ (⊥ b)", "relative_intensity": 2, "raman_active": true, "kinetic_energy": "O 59%, Na 26%"}, {"frequency_cm-1": 126, "symmetry": "A″ (∥ b)", "relative_intensity": 1, "raman_active": true, "kinetic_energy": "Na 49%, O 38%"}, {"frequency_cm-1": 136, "symmetry": "A″ (∥ b)", "relative_intensity": 0, "raman_active": true, "kinetic_energy": "O 47%, C 26%, H 17%"}, {"frequency_cm-1": 137, "symmetry": "A″ (∥ b)", "relative_intensity": 0, "raman_active": true, "kinetic_energy": "O 45%, N 19%, C 18%"}, {"frequency_cm-1": 139, "symmetry": "A′ (⊥ b)", "relative_intensity": 1, "raman_active": true, "kinetic_energy": "O 52%, C 16%"}, {"frequency_cm-1": 151, "symmetry": "A′ (⊥ b)", "relative_intensity": 0, "raman_active": true, "kinetic_energy": "O 77%"}, {"frequency_cm-1": 162, "symmetry": "A″ (∥ b)", "relative_intensity": 0, "raman_active": true, "kinetic_energy": "O 60%, Na 30%"}, {"frequency_cm-1": 168, "symmetry": "A′ (⊥ b)", "relative_intensity": 3, "raman_active": true, "kinetic_energy": "Na 74%, O 19%"}, {"frequency_cm-1": 186, "symmetry": "A″ (∥ b)", "relative_intensity": 0, "raman_active": true, "kinetic_energy": "O 65%"}, {"frequency_cm-1": 190, "symmetry": "A″ (∥ b)", "relative_intensity": 0, "raman_active": true, "kinetic_energy": "Na 51%, O 36%"}, {"frequency_cm-1": 194, "symmetry": "A′ (⊥ b)", "relative_intensity": 0, "raman_active": true, "kinetic_energy": "O 75%", "motion": "bends C₂H₅O₂N groups"}, {"frequency_cm-1": 237, "symmetry": "A″ (∥ b)", "relative_intensity": 0, "raman_active": true, "kinetic_energy": "Na 82%"}, {"frequency_cm-1": 240, "symmetry": "A′ (⊥ b)", "relative_intensity": 2, "raman_active": true, "kinetic_energy": "Na 56%, N 22%"}, {"frequency_cm-1": 268, "symmetry": "A′ (⊥ b)", "relative_intensity": 9, "raman_active": true, "kinetic_energy": "O 36%, N 33%", "motion": "turns C₂H₅O₂N groups"}, {"frequency_cm-1": 290, "symmetry": "A″ (∥ b)", "relative_intensity": 0, "raman_active": true, "kinetic_energy": "N 41%, O 32%, H 22%", "motion": "bends C₂H₅O₂N groups"}, {"frequency_cm-1": 340, "symmetry": "A′ (⊥ b)", "relative_intensity": 0, "raman_active": true, "kinetic_energy": "O 36%, N 31%, H 24%", "motion": "bends C₂H₅O₂N groups"}, {"frequency_cm-1": 342, "symmetry": "A″ (∥ b)", "relative_intensity": 9, "raman_active": true, "kinetic_energy": "O 37%, N 30%, H 23%", "motion": "bends C₂H₅O₂N groups"}, {"frequency_cm-1": 447, "symmetry": "A′ (⊥ b)", "relative_intensity": 0, "raman_active": true, "kinetic_energy": "H 92%", "motion": "bends C₂H₅O₂N groups"}, {"frequency_cm-1": 449, "symmetry": "A″ (∥ b)", "relative_intensity": 0, "raman_active": true, "kinetic_energy": "H 90%", "motion": "bends C₂H₅O₂N groups"}, {"frequency_cm-1": 507, "symmetry": "A″ (∥ b)", "relative_intensity": 4, "raman_active": true, "kinetic_energy": "O 49%, N 24%", "motion": "bends C₂H₅O₂N groups"}, {"frequency_cm-1": 510, "symmetry": "A′ (⊥ b)", "relative_intensity": 2, "raman_active": true, "kinetic_energy": "O 51%, N 23%, C 15%", "motion": "bends C₂H₅O₂N groups"}, {"frequency_cm-1": 575, "symmetry": "A′ (⊥ b)", "relative_intensity": 0, "raman_active": true, "kinetic_energy": "C 42%, H 40%, O 17%", "motion": "bends C₂H₅O₂N groups"}, {"frequency_cm-1": 584, "symmetry": "A″ (∥ b)", "relative_intensity": 0, "raman_active": true, "kinetic_energy": "C 42%, H 39%, O 18%", "motion": "bends C₂H₅O₂N groups"}, {"frequency_cm-1": 685, "symmetry": "A′ (⊥ b)", "relative_intensity": 0, "raman_active": true, "kinetic_energy": "O 49%, C 38%", "motion": "bends C₂H₅O₂N groups"}, {"frequency_cm-1": 688, "symmetry": "A″ (∥ b)", "relative_intensity": 1, "raman_active": true, "kinetic_energy": "O 48%, C 39%", "motion": "bends C₂H₅O₂N groups"}, {"frequency_cm-1": 725, "symmetry": "A′ (⊥ b)", "relative_intensity": 0, "raman_active": true, "kinetic_energy": "O 93%", "motion": "bends NO₃ groups"}, {"frequency_cm-1": 727, "symmetry": "A″ (∥ b)", "relative_intensity": 0, "raman_active": true, "kinetic_energy": "O 93%", "motion": "bends NO₃ groups"}, {"frequency_cm-1": 727, "symmetry": "A′ (⊥ b)", "relative_intensity": 0, "raman_active": true, "kinetic_energy": "O 93%", "motion": "bends NO₃ groups"}, {"frequency_cm-1": 729, "symmetry": "A″ (∥ b)", "relative_intensity": 0, "raman_active": true, "kinetic_energy": "O 93%", "motion": "bends NO₃ groups"}, {"frequency_cm-1": 830, "symmetry": "A″ (∥ b)", "relative_intensity": 0, "raman_active": true, "kinetic_energy": "N 77%, O 23%", "motion": "bends NO₃ groups"}, {"frequency_cm-1": 830, "symmetry": "A′ (⊥ b)", "relative_intensity": 0, "raman_active": true, "kinetic_energy": "N 77%, O 23%", "motion": "bends NO₃ groups"}, {"frequency_cm-1": 900, "symmetry": "A″ (∥ b)", "relative_intensity": 2, "raman_active": true, "kinetic_energy": "O 43%, C 37%", "motion": "stretches C–C"}, {"frequency_cm-1": 905, "symmetry": "A′ (⊥ b)", "relative_intensity": 0, "raman_active": true, "kinetic_energy": "O 45%, C 38%", "motion": "stretches C–C"}, {"frequency_cm-1": 938, "symmetry": "A″ (∥ b)", "relative_intensity": 0, "raman_active": true, "kinetic_energy": "H 53%, C 43%", "motion": "bends C₂H₅O₂N groups"}, {"frequency_cm-1": 945, "symmetry": "A′ (⊥ b)", "relative_intensity": 5, "raman_active": true, "kinetic_energy": "H 52%, C 44%", "motion": "bends C₂H₅O₂N groups"}, {"frequency_cm-1": 1049, "symmetry": "A′ (⊥ b)", "relative_intensity": 0, "raman_active": true, "kinetic_energy": "C 42%, N 31%, H 21%", "motion": "stretches C–N"}, {"frequency_cm-1": 1054, "symmetry": "A″ (∥ b)", "relative_intensity": 2, "raman_active": true, "kinetic_energy": "C 42%, N 31%, H 20%", "motion": "stretches C–N"}, {"frequency_cm-1": 1077, "symmetry": "A″ (∥ b)", "relative_intensity": 0, "raman_active": true, "kinetic_energy": "O 100%", "motion": "stretches N–O symmetrically"}, {"frequency_cm-1": 1080, "symmetry": "A′ (⊥ b)", "relative_intensity": 0, "raman_active": true, "kinetic_energy": "O 100%", "motion": "stretches N–O symmetrically"}, {"frequency_cm-1": 1136, "symmetry": "A′ (⊥ b)", "relative_intensity": 0, "raman_active": true, "kinetic_energy": "H 72%, C 19%", "motion": "bends C₂H₅O₂N groups"}, {"frequency_cm-1": 1141, "symmetry": "A″ (∥ b)", "relative_intensity": 1, "raman_active": true, "kinetic_energy": "H 73%, C 20%", "motion": "bends C₂H₅O₂N groups"}, {"frequency_cm-1": 1166, "symmetry": "A″ (∥ b)", "relative_intensity": 3, "raman_active": true, "kinetic_energy": "H 76%", "motion": "bends C₂H₅O₂N groups"}, {"frequency_cm-1": 1173, "symmetry": "A′ (⊥ b)", "relative_intensity": 0, "raman_active": true, "kinetic_energy": "H 77%", "motion": "bends C₂H₅O₂N groups"}, {"frequency_cm-1": 1333, "symmetry": "A′ (⊥ b)", "relative_intensity": 2, "raman_active": true, "kinetic_energy": "H 74%", "motion": "bends C₂H₅O₂N groups"}, {"frequency_cm-1": 1341, "symmetry": "A″ (∥ b)", "relative_intensity": 0, "raman_active": true, "kinetic_energy": "H 77%", "motion": "bends C₂H₅O₂N groups"}, {"frequency_cm-1": 1350, "symmetry": "A′ (⊥ b)", "relative_intensity": 1, "raman_active": true, "kinetic_energy": "H 59%, C 21%", "motion": "bends C₂H₅O₂N groups"}, {"frequency_cm-1": 1356, "symmetry": "A″ (∥ b)", "relative_intensity": 1, "raman_active": true, "kinetic_energy": "H 58%, C 24%", "motion": "bends C₂H₅O₂N groups"}, {"frequency_cm-1": 1385, "symmetry": "A′ (⊥ b)", "relative_intensity": 49, "raman_active": true, "kinetic_energy": "N 61%, O 25%", "motion": "stretches N–O antisymmetrically"}, {"frequency_cm-1": 1394, "symmetry": "A′ (⊥ b)", "relative_intensity": 2, "raman_active": true, "kinetic_energy": "N 57%, O 28%", "motion": "stretches N–O antisymmetrically"}, {"frequency_cm-1": 1396, "symmetry": "A″ (∥ b)", "relative_intensity": 56, "raman_active": true, "kinetic_energy": "N 58%, O 28%", "motion": "stretches N–O antisymmetrically"}, {"frequency_cm-1": 1405, "symmetry": "A″ (∥ b)", "relative_intensity": 2, "raman_active": true, "kinetic_energy": "N 41%, O 24%, H 18%"}, {"frequency_cm-1": 1417, "symmetry": "A′ (⊥ b)", "relative_intensity": 5, "raman_active": true, "kinetic_energy": "C 36%, H 24%, O 23%"}, {"frequency_cm-1": 1425, "symmetry": "A″ (∥ b)", "relative_intensity": 9, "raman_active": true, "kinetic_energy": "N 36%, O 24%, C 20%"}, {"frequency_cm-1": 1466, "symmetry": "A′ (⊥ b)", "relative_intensity": 0, "raman_active": true, "kinetic_energy": "H 75%, C 17%", "motion": "bends C₂H₅O₂N groups"}, {"frequency_cm-1": 1472, "symmetry": "A″ (∥ b)", "relative_intensity": 1, "raman_active": true, "kinetic_energy": "H 70%, C 21%", "motion": "bends C₂H₅O₂N groups"}, {"frequency_cm-1": 1549, "symmetry": "A′ (⊥ b)", "relative_intensity": 25, "raman_active": true, "kinetic_energy": "H 74%", "motion": "bends C₂H₅O₂N groups"}, {"frequency_cm-1": 1554, "symmetry": "A″ (∥ b)", "relative_intensity": 0, "raman_active": true, "kinetic_energy": "H 77%", "motion": "bends C₂H₅O₂N groups"}, {"frequency_cm-1": 1600, "symmetry": "A′ (⊥ b)", "relative_intensity": 40, "raman_active": true, "kinetic_energy": "C 59%, O 22%, H 17%", "motion": "stretches C–O antisymmetrically"}, {"frequency_cm-1": 1638, "symmetry": "A″ (∥ b)", "relative_intensity": 0, "raman_active": true, "kinetic_energy": "C 57%, O 23%, H 17%", "motion": "stretches C–O antisymmetrically"}, {"frequency_cm-1": 1659, "symmetry": "A″ (∥ b)", "relative_intensity": 0, "raman_active": true, "kinetic_energy": "H 96%", "motion": "bends C₂H₅O₂N groups"}, {"frequency_cm-1": 1663, "symmetry": "A′ (⊥ b)", "relative_intensity": 4, "raman_active": true, "kinetic_energy": "H 92%", "motion": "bends C₂H₅O₂N groups"}, {"frequency_cm-1": 1671, "symmetry": "A′ (⊥ b)", "relative_intensity": 0, "raman_active": true, "kinetic_energy": "H 96%", "motion": "bends C₂H₅O₂N groups"}, {"frequency_cm-1": 1676, "symmetry": "A″ (∥ b)", "relative_intensity": 0, "raman_active": true, "kinetic_energy": "H 90%", "motion": "bends C₂H₅O₂N groups"}, {"frequency_cm-1": 2952, "symmetry": "A′ (⊥ b)", "relative_intensity": 7, "raman_active": true, "kinetic_energy": "H 92%", "motion": "stretches N–H"}, {"frequency_cm-1": 2957, "symmetry": "A″ (∥ b)", "relative_intensity": 100, "raman_active": true, "kinetic_energy": "H 93%", "motion": "stretches N–H"}, {"frequency_cm-1": 3065, "symmetry": "A′ (⊥ b)", "relative_intensity": 47, "raman_active": true, "kinetic_energy": "H 93%"}, {"frequency_cm-1": 3078, "symmetry": "A″ (∥ b)", "relative_intensity": 0, "raman_active": true, "kinetic_energy": "H 94%", "motion": "stretches C–H"}, {"frequency_cm-1": 3092, "symmetry": "A′ (⊥ b)", "relative_intensity": 33, "raman_active": true, "kinetic_energy": "H 94%"}, {"frequency_cm-1": 3109, "symmetry": "A″ (∥ b)", "relative_intensity": 6, "raman_active": true, "kinetic_energy": "H 93%", "motion": "stretches N–H"}, {"frequency_cm-1": 3149, "symmetry": "A′ (⊥ b)", "relative_intensity": 0, "raman_active": true, "kinetic_energy": "H 91%", "motion": "stretches C–H antisymmetrically"}, {"frequency_cm-1": 3150, "symmetry": "A″ (∥ b)", "relative_intensity": 0, "raman_active": true, "kinetic_energy": "H 91%", "motion": "stretches C–H antisymmetrically"}, {"frequency_cm-1": 3422, "symmetry": "A″ (∥ b)", "relative_intensity": 4, "raman_active": true, "kinetic_energy": "H 93%", "motion": "stretches N–H"}, {"frequency_cm-1": 3423, "symmetry": "A′ (⊥ b)", "relative_intensity": 10, "raman_active": true, "kinetic_energy": "H 93%", "motion": "stretches N–H"}]}, "ground_state": {"method": "r²SCAN", "program": "dft", "energy_above_hull_meV_per_atom": 343, "magnetic_order": "none"}, "notes_on_the_results": {"notes": ["The Born charges, as means over directions and each element's atoms, are 1.11 for Na, 0.85 for C, −1.15 for O, 0.57 for N and 0.36 for H. A line's dipole needn't follow from the mean Born charges, since their principal values run from −0.35 to 2.65 for C, from −2.26 to −0.43 for O, from −1.01 to 2.81 for N and from −0.05 to 1.43 for H.", "The lowest vibration at Γ, at 19 cm⁻¹, is too near zero to tell whether the crystal would distort."]}, "run_times": {"this_property": ["r²SCAN DFPT Γ-point phonons, permittivity and Born charges with their ground state (30 atoms, 36 k-points, further k-points of its own for the field's response): 86 s on 16 vCPUs (AMD EPYC)."]}}